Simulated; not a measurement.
{"formula": "RuZn3", "space_group": "I4/mmm", "property": "plasma frequency and Fermi velocity", "method": {"name": "r²SCAN", "program": "The DFT code and BoltzTraP2 26.3.1", "known_error": "In our tests on 28 metals, its plasma frequencies missed the measured ones by 13% in the median and were mostly too high, most of all in the magnets Fe and FeSn, at 1.7 and 2.6 times the measured."}, "notes": ["BoltzTraP2 interpolated the bands from 180 irreducible k-points. The sums over the Fermi surface are at 300 K, without spin–orbit coupling. The plasma frequency is Drude's, unscreened. All electrons are taken to have one mean free path λ, which isn't calculated. Correlations that make electrons heavier are left out.", "These are the figures of the magnetic order that is given, and can change much with that order.", "The remaining notes are on the crystal's structure and ground state.", "r²SCAN can give a metal moments that are too large, or that the real one lacks, and can choose the wrong order."], "caution": "The crystal's structure or ground state is in some doubt; see the notes after the results.", "values": {"plasma_frequency_eV": 3.39, "rms_fermi_velocity_1e5_m_per_s": 5.82, "resistivity_times_mean_free_path_1e-16_ohm_m2": 25.9, "lowest_plasma_frequency_eV": 3.05, "highest_plasma_frequency_eV": 3.55, "resistivity_times_mean_free_path_along_best_axis_1e-16_ohm_m2": 23.6, "resistivity_times_mean_free_path_along_worst_axis_1e-16_ohm_m2": 32.0}, "structure": {"cell": {"a": 3.714, "c": 15.666}, "sites": [["Ru", "4e", 0, 0, 0.1191], ["Zn", "4c", 0, 0.5, 0], ["Zn", "4d", 0, 0.5, 0.25], ["Zn", "4e", 0, 0, 0.3713]], "relaxed_in": "r²SCAN", "starting_structure": "a measured one from the Crystallography Open Database"}, "ground_state": {"method": "r²SCAN", "program": "dft", "energy_above_hull_meV_per_atom": 0, "magnetic_order": "antiferromagnetic"}, "notes_on_the_results": {"notes": ["The plasma frequency is 3.55 eV in the ab plane and 3.05 along c, with a root mean square of 3.39.", "The resistivity times λ is 23.6 × 10⁻¹⁶ Ω m² in the ab plane and 32.0 along c, with a harmonic mean of 25.9.", "The remaining notes are on the crystal's structure and ground state.", "Learned potentials relaxed some other structures of this formula and put them higher, and DFT didn't calculate them, so one may still be lower.", "The ground state leaves out spin–orbit coupling, which is strong on Ru, and can change or remove the moments, and with them the order and any gap."]}, "run_times": {"this_property": ["r²SCAN single point with band energies, 3 runs (8 atoms, 800 k-points, spin-polarised): from 28 s (bands at 72 k-points) to 54 s (bands at 320 k-points) on 16 vCPUs (AMD EPYC), summing to 2.2 min.", "BoltzTraP2, band interpolation and Boltzmann transport, 2 runs (8 atoms, 8 bands): 7 s (180 irreducible k-points) and 8 s (72 irreducible k-points) on 4 vCPUs (AMD EPYC).", "Together these used 36 vCPU-minutes."]}}